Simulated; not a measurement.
{"formula": "LiTiSi2O6", "space_group": "C2/c", "property": "orbital make-up of the electronic states", "method": {"name": "r²SCAN+U (U = 1.4 eV on Ti), with Löwdin's projections of the states", "program": "our DFT code", "known_error": "In our tests on eleven compounds of Cr to Ni, VASP's U, which acts on other orbitals than our DFT code's, gave the d states 1 to 9 points more of the valence edge, in one made the lowest empty state another band's, and moved the d states' centre up by up to 0.4 eV and the anion's p down by up to 0.6 in the five where those were compared, while another choice of orbitals often changes a share by 10 to 60% of itself."}, "notes": ["Our DFT code projects the states on free atoms' orbitals, made orthogonal by Löwdin's method, and our own script averages over energy, so counts and shares are approximate.", "A shell's centre is the mean energy of the middle 80% of its filled states, over all its element's atoms, and its marks are the means around their 10% and 90% points. Its count includes its share of the bonds, so a formally empty shell has one too.", "What a shell has below the lowest energy that is counted, as in the 2s bands of N, O and F, is left out, so its count can be short.", "Energies are from the valence-band top, and states are counted down to −12 eV. A shell may have gaps between its marks, so its centre is a mean and needn't be a level. Weight in a distant band can pull a mark far out, and the centre too.", "The U lowers the filled states of the shell that it acts on and raises the empty ones, so these figures depend on its size.", "The shares of the highest filled and the lowest empty state are means over any states that are degenerate with them. Those within 0.3 eV can differ, since a flatter band nearby can outweigh that state.", "The rest of the states lies in shells that aren't named, such as most elements' outer s, or in no orbital, as between the atoms. Most metals' empty p shells aren't projected on, so their neighbours' counts and shares take in part of that weight.", "The remaining notes are on the crystal's structure and ground state.", "The measured crystal that matches it was made under high pressure, and may be only metastable at normal pressure.", "r²SCAN+U can choose the wrong magnetic order, or give one to a crystal that really has none.", "A U can give moments to a compound with one d electron that really has none, as it does the metal SrVO₃, and VO₂, whose ions really pair."], "caution": "The crystal's structure or ground state is in some doubt; see the notes after the results.", "values": {"filled_shells": {"Ti 3d": {"electrons_per_atom": 2.1, "centre_eV": -3.36, "lower_mark_eV": -7.3, "upper_mark_eV": -0.1}, "Si 3p": {"electrons_per_atom": 0.9, "centre_eV": -7.13, "lower_mark_eV": -9.3, "upper_mark_eV": -4.7}, "O 2p": {"electrons_per_atom": 5.2, "centre_eV": -5.33, "lower_mark_eV": -8.5, "upper_mark_eV": -3.4}}, "shares_within_0.3_eV_of_the_valence_band_top_percent": {"Ti 3d": 84, "O 2p": 13, "Si 3p": 1, "the rest": 2}, "shares_within_0.3_eV_of_the_conduction_band_bottom_percent": {"Ti 3d": 88, "O 2p": 8, "Si 3p": 1, "the rest": 2}, "shares_of_the_highest_filled_state_percent": {"Ti 3d": 84, "O 2p": 13, "the rest": 2}, "shares_of_the_lowest_empty_state_percent": {"Ti 3d": 87, "O 2p": 9, "Si 3p": 2, "the rest": 2}, "other_spins_edge_below_the_valence_band_top_eV": 2.98, "other_spins_edge_above_the_conduction_band_bottom_eV": 0.57, "top_and_bottom_have_opposite_spins": false}, "structure": {"cell": {"a": 9.617, "b": 8.88, "c": 5.335, "beta": 109.93}, "sites": [["Li", "4e", 0, 0.2503, 0.25], ["Ti", "4e", 0, 0.5987, 0.25], ["Si", "8f", 0.1992, 0.088, 0.7266], ["O", "8f", 0.1193, 0.4159, 0.1586], ["O", "8f", 0.1255, 0.2513, 0.6559], ["O", "8f", 0.1433, -0.0079, 0.4498]], "relaxed_in": "r²SCAN+U (U = 1.4 eV on Ti)", "starting_structure": "a calculated one from the Materials Project"}, "ground_state": {"method": "r²SCAN+U", "program": "our DFT code", "energy_above_hull_meV_per_atom": 0, "magnetic_order": "ferromagnetic", "kind_of_order_is_decided_in_this_method": false}, "notes_on_the_results": {"notes": ["The remaining notes are on the crystal's structure and ground state.", "The magnetic order is undecided, since the lowest states are too close to rank with confidence.", "The electrons with a U may settle in several states, and this is the lowest that a search found in this cell."]}, "run_times": {"this_property": ["Our DFT code, r²SCAN+U single point with density of states (20 atoms, 80 k-points, 891-point k-mesh for the density of states, spin-polarised): 61 s on 16 vCPUs (AMD EPYC)."]}}